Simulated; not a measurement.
{"formula": "SrLa3Ti4O12", "space_group": "P1", "property": "refractive index and optical absorption", "method": {"name": "r²SCAN+U by independent particles, moved to HSE06's gap, without excitons, local fields, phonons or spin–orbit coupling", "program": "dft", "known_error": "We have no test on magnets, and in our tests on 54 other crystals with direct gaps over 1.2 eV, it missed the refractive index measured below the gap by 3% on average."}, "notes": ["In a magnet one shift for all transitions is crude, and those within an ion's own shell, which colour many such crystals, are missing. r²SCAN+U misplaces the f levels of La, so the transitions from or to them are unreliable.", "HSE06 can hold up moments and open a false gap in a compound that is really a metal, as many with one d electron or a mixed valence are.", "The onsets share the error of HSE06's gap. In our tests on seven magnetic oxides of Ti or V, HSE06's gap was 0.9 to 2.2 eV wider than the measured one.", "The remaining notes are on the crystal's structure and ground state.", "r²SCAN+U can choose the wrong magnetic order, or give one to a crystal that really has none.", "A U can give moments to a compound with one d electron that really has none, as it does the metal SrVO₃, and VO₂, whose ions really pair.", "With a U, an order of the d orbitals can distort a crystal far more than it really does."], "caution": "The crystal's structure or ground state is in some doubt; see the notes after the results.", "values": {"refractive_index_at_long_wavelengths": 2.44, "electronic_permittivity": 5.97, "refractive_index_at_589_nm": 2.06, "refractive_index_at_589_nm_by_polarisation": {"at 5° from c": 1.54, "at 41° from a": 2.03, "at 41° from b": 2.56}, "birefringence_at_long_wavelengths": 0.08, "birefringence_at_589_nm": 1.014, "abbe_number": null, "onset_of_direct_absorption_at_1_per_μm_eV": 1.72, "onset_above_band_gap_eV": 0.15, "onset_of_direct_absorption_at_10_per_μm_eV": 1.77, "direct_absorption_at_589_nm_per_μm": 34, "efficiency_of_an_ideal_solar_cell_0.5_μm_thick_by_direct_absorption_percent": 25.4}, "structure": {"cell": {"a": 5.608, "b": 5.622, "c": 7.898, "alpha": 90.18, "beta": 90.48, "gamma": 90.02}, "sites": [["Sr", "1a", 0, 0, 0], ["La", "1a", 0.4329, 0.5018, 0.5006], ["La", "1a", 0.5039, 0.5147, 0.0009], ["La", "1a", 0.9306, 0.0129, 0.4998], ["Ti", "1a", 0.4671, 0.0056, 0.2491], ["Ti", "1a", 0.4674, 0.006, 0.7519], ["Ti", "1a", 0.9681, 0.5077, 0.2485], ["Ti", "1a", 0.9684, 0.5078, 0.7529], ["O", "1a", 0.1733, 0.2248, 0.2917], ["O", "1a", 0.1812, 0.2342, 0.704], ["O", "1a", 0.2519, 0.7126, 0.7866], ["O", "1a", 0.2677, 0.7164, 0.216], ["O", "1a", 0.4649, 0.0842, 0.9939], ["O", "1a", 0.4749, 0.9333, 0.5054], ["O", "1a", 0.674, 0.2901, 0.2894], ["O", "1a", 0.6921, 0.2926, 0.7051], ["O", "1a", 0.751, 0.7743, 0.7833], ["O", "1a", 0.7588, 0.784, 0.2187], ["O", "1a", 0.9558, 0.4417, 0.9918], ["O", "1a", 0.9833, 0.5854, 0.5059]], "relaxed_in": "r²SCAN+U (U = 1.4 eV on Ti)", "starting_structure": "a guess, made by putting other elements into another crystal's structure, and relaxing or resizing it with learned potentials"}, "ground_state": {"method": "r²SCAN+U", "program": "dft", "energy_above_hull_meV_per_atom": 0, "magnetic_order": "antiferromagnetic", "kind_of_order_is_decided_in_this_method": false}, "notes_on_the_results": {"notes": ["Every transition is moved up by 0.68 eV, which makes the least direct gap 1.72 eV, as in HSE06. The band gap in HSE06 is 1.57 eV, and without phonons nothing is absorbed between the two.", "The transition across r²SCAN+U's least direct gap is forbidden or nearly so: its Kane energy 2|p|²/m is under 0.01 eV. No transition at that point up to 3.0 eV higher has a mean Kane energy of 1 eV. But absorption is strong just above that gap, so the transition across the least direct gap doesn't describe the edge.", "The polarisations' onsets lie close together: their spread, from where one reaches 1 per μm to where all do, is 0.07 eV.", "Up to 9 eV, the mean ε₂, smoothed, has peaks of 7.4 at 2.0 eV and 1.0 at 3.4 eV.", "Light of 589 nm lies above the direct gap, so the index there is the real part of a complex one, which we haven't tested and which can change fast with the wavelength. The mean index doesn't rise from 656 nm to 486, where it is 3.11 and 1.83, so it has no Abbe number.", "Sunlight (AM1.5G) offers 26.6 mA/cm² above the band gap of 1.57 eV, of which a film 500 nm thick on a mirror, with no reflection at its front, absorbs 21.8 by direct transitions. With only the radiative loss of a perfect absorber with that gap, a film's efficiency would be 25.4%.", "The remaining notes are on the crystal's structure and ground state.", "The crystal's relaxation began in space group P2 with 20 atoms in the primitive cell, and didn't keep that symmetry.", "Against the structure on which the magnetic orders were first compared, the lowest one's relaxation shifts atoms by up to 0.29 Å."]}, "run_times": {"this_property": ["HSE06 single point with band energies (40 atoms, 16 k-points, bands at 1 k-point, spin-polarised): 2.3 min on 32 vCPUs (AMD EPYC).", "r²SCAN+U single point with independent-particle optics, 2 runs (40 atoms, 96 k-points, spin-polarised): 10 min (1 k-point for the optics, 172 empty bands) and 2.8 h (233 empty bands) on 16 vCPUs (AMD EPYC).", "Together these used 49 vCPU-hours."]}}